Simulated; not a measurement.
{"formula": "Ba3CaO4", "space_group": "Amm2", "property": "effective masses", "method": {"name": "r²SCAN without spin–orbit coupling or phonons, as the bare bands' conductivity masses, averaged over each edge's carriers at 300 K", "program": "The DFT code and BoltzTraP2 26.3.1", "known_error": "In our tests against HSE06 with spin–orbit coupling, r²SCAN's mean masses were 8% off for the electrons of 12 semiconductors and 13% off for the holes of nine, which were mostly too light."}, "notes": ["A carrier's mass is the harmonic mean over directions.", "The distance to the next band is the least at one k-point, among the states within 0.1 eV of the edge.", "The remaining notes are on the crystal's structure and ground state.", "The gap in r²SCAN is typically 20 to 30% too narrow, by our tests."], "values": {"electron_mass_mₑ": 0.85, "electron_masses_by_direction_mₑ": {"along c": 0.75, "along a": 0.88, "along b": 0.93}, "electron_density_of_states_mass_mₑ": 0.82, "effective_density_of_conduction_states_at_300_K_per_cm3": 1.9e+19, "conduction_bottom_at": "Γ", "distance_to_the_next_conduction_band_eV": 0.18, "hole_mass_mₑ": 1.0, "hole_masses_by_direction_mₑ": {"along a": 0.39, "along b": 5.0, "along c": 5.1}, "hole_density_of_states_mass_mₑ": 2.4, "effective_density_of_valence_states_at_300_K_per_cm3": 9.5e+19, "valence_top_at": "Γ", "distance_to_the_next_valence_band_eV": 0.02}, "structure": {"cell": {"a": 5.317, "b": 7.775, "c": 7.768}, "sites": [["Ba", "2a", 0, 0, 0], ["Ba", "4e", 0.5, 0.2499, 0.246], ["Ca", "2a", 0, 0, 0.4725], ["O", "2b", 0.5, 0, 0.5049], ["O", "2b", 0.5, 0, 0.9955], ["O", "4d", 0, 0.2205, 0.2879]], "relaxed_in": "r²SCAN", "starting_structure": "a calculated one from the Open Quantum Materials Database"}, "ground_state": {"method": "r²SCAN", "program": "dft", "energy_above_hull_meV_per_atom": 103, "magnetic_order": "none"}, "run_times": {"this_property": ["r²SCAN single point with band energies (8 atoms, 54 k-points, bands at 63 k-points): 14 s on 4 vCPUs (AMD EPYC).", "r²SCAN single point with band energies, 5 runs (8 atoms, 54 k-points): from 7 s (bands at 263 k-points) to 12 s (bands at 278 k-points) on 16 vCPUs (AMD EPYC), summing to 45 s.", "BoltzTraP2, band interpolation and Boltzmann transport (8 atoms, 8 bands, 827 irreducible k-points): 40 s on 4 vCPUs (AMD EPYC).", "Together these used 16 vCPU-minutes."]}}